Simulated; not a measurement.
{"molecule": "WCl5(NHMe)", "what": "The cross section and rate for the ionisation of pentachloro(methylamido)tungsten by electrons, with its polarisability, in the gas", "formula": "CH4Cl5NW", "ligands": {"NHMe": "methylamido"}, "about": "Each species is calculated as one molecule in vacuum, in its lowest form found. Molecules are chosen to fill series, and some have never been made.", "series": ["The ions of WCl5X, in the gas"], "method": {"structure": "The lowest form found of the neutral, a singlet, from starts that the learned potential OrbMol-v2 proposed. It was relaxed in ωB97X-D3(BJ), in PySCF.", "cross_section": "The binary-encounter-Bethe (BEB) model of Kim and Rudd (Phys. Rev. A 50, 3954), a formula with no fitted constant, on the binding and kinetic energies of Hartree–Fock orbitals from PySCF 2.15.1. Those are in def2-TZVP. The level with the largest share (87%) of the orbital that ωB97X-D3(BJ)'s ion lacks is moved to ωB97M-V's vertical ionisation energy, as is any that lies above that, and the others keep Hartree–Fock's energies, which are often too deep. The rates depend strongly on those levels, so they're rougher than the peak. It's the total over all the ions that a collision gives, but leaves out excitation followed by autoionisation. Orbitals of like energies are listed together. Atoms beyond Ne have that basis uncontracted, and SBKJC core potentials, after Huo and Kim (Chem. Phys. Lett. 319, 576). Ionisation from those cores is left out.", "on_G₀W₀'s_levels": "The same sum, on ωB97X-D3(BJ)'s orbitals in that basis, with their binding energies from PySCF's G₀W₀ (density-fitted, by analytic continuation), and with no level moved. Each estimates a band of the photoelectron spectrum, without spin–orbit coupling, though beyond about 20 eV a real band often breaks up into satellites. Levels that DFT puts deeper than 40 eV only keep DFT's energies, and are marked so. A level's make-up is Löwdin's, in the free atoms' orbitals.", "dipole_and_polarisability": "ωB97M-V without its VV10 term, in PySCF, with all electrons in x2c-TZVPPall and diffuse functions. The polarisability is the electronic part alone, from the dipole in small static fields."}, "checks_against_measurements": ["On 1 measured peak cross section of a transition metal's compound, BEB on Hartree–Fock's levels is off by 0.30 Å² (2.0%), but that is too few to judge. BEB on G₀W₀'s levels is off by 9.7%.", "The rates, and the cross sections away from the peak, aren't checked.", "On 23 measured first photoelectron bands of transition metals' compounds (mostly closed shells), G₀W₀ is off by a mean of 0.25 eV (2.6%) and at most 0.7 eV, which passes the limit of 5% that was set beforehand. Their deeper levels aren't checked.", "On 16 measured polarisabilities (of hydrides, halides, three metallocenes and OsO4), ωB97M-V is off by a mean of 0.31 Å³ (3.6%), which passes the limit of 6% that was set beforehand, as do its trends. It had no case like this one, so this counts as unchecked."], "vertical_ionisation_energy_eV": {"ωB97M-V": 10.0, "PBE0-D3(BJ)": 9.71, "r²SCAN-D4": 9.49, "B2GP-PLYP-D3(BJ)": 9.94}, "Hartree–Fock_orbitals_[binding_eV,kinetic_eV,electrons]": [[11.3, 35.0, 2, "moved to the ionisation energy"], [11.9, 27.2, 4], [12.1, 24.9, 2], [12.6, 25.6, 6], [13.0, 26.2, 2], [14.3, 26.9, 6], [14.7, 22.9, 2], [15.2, 24.3, 2], [15.5, 22.0, 2], [16.2, 27.9, 4], [16.9, 26.6, 2], [17.6, 27.5, 2], [18.1, 38.9, 2], [20.0, 34.4, 2], [25.9, 39.3, 2], [29.5, 15.9, 6], [29.9, 16.1, 2], [30.7, 15.3, 2], [33.6, 48.7, 2], [59.4, 50.6, 6], [100.1, 37.2, 2], [307.4, 435.9, 2], [425.6, 601.9, 2]], "BEB_cross_section_Å²": {"10 eV": 2.75e-05, "12 eV": 0.279, "15 eV": 2.43, "20 eV": 7.9, "30 eV": 15.7, "50 eV": 22.2, "70 eV": 23.5, "100 eV": 22.9, "200 eV": 18.1, "500 eV": 10.5, "1000 eV": 6.37}, "its_peak": {"eV": 74, "Å²": 23.6}, "BEB_rate_coefficient_for_Maxwellian_electrons_m³_per_s": {"kT = 2 eV": {"value": 3.6e-16, "with_the_methods'_highest_and_lowest_ionisation_energies": [3.6e-16, 4e-16]}, "kT = 3 eV": {"value": 3.6e-15, "with_the_methods'_highest_and_lowest_ionisation_energies": [3.6e-15, 3.8e-15]}, "kT = 5 eV": {"value": 2.7e-14, "with_the_methods'_highest_and_lowest_ionisation_energies": [2.7e-14, 2.8e-14]}, "kT = 10 eV": {"value": 1.5e-13, "with_the_methods'_highest_and_lowest_ionisation_energies": [1.5e-13, 1.6e-13]}}, "on_G₀W₀'s_levels": {"G₀W₀_levels_[binding_eV,kinetic_eV,electrons,make-up]": [[10.3, 34.4, 2, "63% Cl 3p, 27% N 2p"], [10.8, 26.6, 2, "98% Cl 3p"], [10.8, 29.8, 2, "78% Cl 3p"], [11.1, 25.3, 2, "99% Cl 3p"], [11.4, 26.0, 6, "96% Cl 3p"], [11.8, 26.9, 2, "92% Cl 3p"], [12.9, 25.7, 2, "85% Cl 3p"], [12.9, 28.1, 4, "77% Cl 3p"], [13.3, 24.3, 2, "76% Cl 3p"], [13.6, 25.5, 2, "55% Cl 3p, 27% W 5d"], [14.0, 23.6, 2, "63% Cl 3p, 30% W 5d"], [14.5, 27.6, 2, "65% Cl 3p, 22% W 5d"], [14.6, 28.6, 2, "29% C 2p, 29% Cl 3p"], [15.0, 26.9, 2, "68% Cl 3p"], [16.0, 28.2, 2, "42% C 2p, 21% H 1s"], [16.1, 39.1, 2, "39% N 2p, 26% C 2p"], [17.8, 34.5, 2, "44% N 2p"], [22.7, 40.4, 2, "32% C 2s, 32% H 1s"], [24.6, 16.0, 6, "90% Cl 3s"], [25.0, 16.2, 2, "96% Cl 3s"], [25.5, 15.7, 2, "77% Cl 3s"], [28.4, 49.0, 2, "50% N 2s"], [53.0, 50.4, 6, "98% W 5p", "DFT's"], [89.0, 37.5, 2, "97% W 5s", "DFT's"], [281.3, 435.5, 2, "99% C 1s", "DFT's"], [394.1, 601.4, 2, "100% N 1s", "DFT's"]], "BEB_cross_section_Å²": {"12 eV": 0.803, "15 eV": 4.32, "20 eV": 11.1, "30 eV": 20.1, "50 eV": 26.9, "70 eV": 28.0, "100 eV": 26.9, "200 eV": 20.8, "500 eV": 12.0, "1000 eV": 7.21}, "its_peak": {"eV": 69, "Å²": 28.0}, "BEB_rate_coefficient_for_Maxwellian_electrons_m³_per_s": {"kT = 2 eV": 6.1e-16, "kT = 3 eV": 5.6e-15, "kT = 5 eV": 3.8e-14, "kT = 10 eV": 2e-13}, "agreement": "Its first level, at 10.25 eV, is 3% above ωB97M-V's vertical ionisation energy. Its peak is 19% above that on Hartree–Fock's levels, and its rate at kT = 3 eV is 57% above theirs."}, "in_ωB97M-V": {"dipole_moment_D": 4.51, "mean_polarisability_Å³": 22.4}, "atoms_in_ωB97X-D3(BJ)_Å": "W 0.000 0.000 0.000; Cl -1.852 -0.467 1.293; Cl -1.229 0.481 -1.870; Cl 0.006 -2.270 -0.444; Cl 1.539 -0.335 1.643; Cl -0.220 2.179 0.702; C 2.911 -0.129 -1.061; N 1.510 0.251 -1.168; H 2.982 -1.201 -0.856; H 3.383 0.409 -0.237; H 3.434 0.095 -1.991; H 1.283 0.571 -2.101", "run_times": ["ωB97X-D3(BJ) relaxations of a neutral species, with its vibrations, and its single points in four functionals and with spin–orbit coupling, and its ions at that structure, its Hartree–Fock orbitals and its dipole in small fields, in PySCF (12 atoms): 2,247 s on 8 vCPUs (AMD EPYC).", "ωB97X-D3(BJ) single points of a neutral and its cation, with the neutral's Hartree–Fock orbitals and G0W0 levels, in PySCF (12 atoms): 250 s on 8 vCPUs (Intel Xeon)."]}